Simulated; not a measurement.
{"formula": "NdOs2Si2", "space_group": "I4/mmm", "property": "Mössbauer parameters", "of": {"nucleus": "189Os"}, "method": {"name": "r²SCAN", "program": "our DFT code", "known_error": "These runs use's own PAW data, which differ from the ground state's."}, "notes": ["The parameters are for atoms at rest. Velocities are for the γ ray of 36.2 keV. The coupling is eQVzz, for the ground level's tabulated quadrupole moment Q of +860 mb (Stone, IAEA, INDC(NDS)-0833, 2021).", "The isomer shift is against a source of ¹⁸⁹Ir, from the density at the nucleus by a straight line that is fitted to the measured shifts of 5 sites. So few sites, none of them in an alloy, make the known error itself unsure, and three of them are complex ions, which we calculated in salts of our own choice. We haven't compared this nucleus's calculated couplings with measured ones. Any hyperfine field from the 4f moments of Nd is left out.", "Spin–orbit coupling is left out, which can move the gradients at and beside Os. In our tests it moved some heavy elements' by next to nothing, and Bi's in Bi₂Se₃ by over half.", "The remaining notes are on the crystal's structure and ground state.", "Nd is calculated as trivalent, with its 4f electrons held in the core, so their moment and levels are left out. Its PAW file is pslibrary's, regenerated with an added f projector that was set by agreement with VASP.", "The ground state's values with spin–orbit coupling are our DFT code's without it, plus the changes that VASP finds in r²SCAN, since our DFT code can't add it with our PAW files that hold 4f electrons in the core."], "values": {"sites": {"Os": {"isomer_shift_mm_per_s": 0.17, "quadrupole_coupling_mm_per_s": 13.31, "Vzz_1e21_V_per_m2": 18.7, "asymmetry": 0, "Vzz_axis": "along c"}}}, "structure": {"cell": {"a": 4.201, "c": 9.852}, "sites": [["Nd", "2a", 0, 0, 0], ["Os", "4d", 0, 0.5, 0.25], ["Si", "4e", 0, 0, 0.3658]], "relaxed_in": "r²SCAN", "starting_structure": "a calculated one from the Materials Project"}, "ground_state": {"method": "r²SCAN", "program": "our DFT code", "energy_above_hull_meV_per_atom": 0, "magnetic_order_without_4f_moments": "none"}, "notes_on_the_results": {"notes": ["By Löwdin's projections in our DFT code, Os's d orbitals hold 7.26 electrons, and dxy + dx²−y² − (dxz + dyz)/2 − dz² is −0.18, with z along the axis of Vzz. These counts move charge from anions to cations, so they compare only between sites with like neighbours, and to about 0.03 electron. A positive imbalance makes Vzz more positive, but uneven p orbitals, which aren't counted, often outweigh it."]}, "run_times": {"this_property": ["Our DFT code, r²SCAN single point with electric field gradients (5 atoms, 4,800 k-points): 43 s on 4 vCPUs (Intel Xeon).", "Our DFT code, r²SCAN single point with electric field gradients on a coarser k-mesh as a check (5 atoms, 2,025 k-points): 18 s on 4 vCPUs (Intel Xeon).", "Our DFT code, r²SCAN single point (5 atoms, 1,125 k-points): 9 s on 4 vCPUs (AMD EPYC).", "Together these used 4.7 vCPU-minutes."]}}